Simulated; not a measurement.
{"formula": "ZnGaVO4", "space_group": "C2/m", "property": "altermagnetism and spin splitting", "method": {"name": "r²SCAN+U (U = 1 eV on V)", "program": "dft", "known_error": "Its classing of a given order agreed with a second analysis for all 137 antiferromagnets in our tests, so it is as sure as the calculated order and structure."}, "notes": ["The remaining notes are on the crystal's structure and ground state.", "In our tests on oxides, the gap in r²SCAN with a U missed measured ones by 0.5 eV on average, and was about as often too wide as too narrow.", "r²SCAN+U can choose the wrong magnetic order, or give one to a crystal that really has none.", "With a U, an order of the d orbitals can distort a crystal far more than it really does."], "structure": {"cell": {"a": 10.323, "b": 5.893, "c": 5.875, "beta": 124.44}, "sites": [["Zn", "4i", 0.3759, 0, 0.6259], ["Ga", "2a", 0, 0, 0], ["Ga", "2c", 0, 0, 0.5], ["V", "4e", 0.25, 0.25, 0], ["O", "4i", 0.2347, 0, 0.7538], ["O", "4i", 0.2376, 0, 0.2171], ["O", "8j", 0.0087, 0.2259, 0.7594]], "relaxed_in": "r²SCAN+U (U = 1 eV on V)", "starting_structure": "a calculated one from the Alexandria database"}, "values": {"is_altermagnet": false, "largest_spin_moment_within_a_sphere_μB": 1.54, "best_other_order_less_best_altermagnet_meV_per_magnetic_atom": -4.6}, "ground_state": {"method": "r²SCAN+U", "program": "dft", "energy_above_hull_meV_per_atom": 16, "magnetic_order": "antiferromagnetic"}, "notes_on_the_results": {"notes": ["In the calculated order, spins are parallel out to 2.95 Å, and opposed in all of the V–V pairs at 5.16 Å and in all at 5.18 Å. The real crystal's pattern can be another.", "It isn't an altermagnet, since a translation takes one spin's atoms to the other's, which makes the two spins' bands the same at every k-point. Of the orders that were searched, the best altermagnet lies 4.6 meV per V higher. That compares the best order of each sort on the structure and k-points of the search's rougher runs, and so leaves out what each gains by relaxing.", "The remaining notes are on the crystal's structure and ground state.", "The crystal's structure is within 0.1 Å of space group Imma.", "The crystal's relaxation began in space group Imma with 14 atoms in the primitive cell, and didn't keep that symmetry."]}}